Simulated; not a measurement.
{"formula": "Ca4SbPO", "space_group": "I4mm", "property": "refractive index and optical absorption", "method": {"name": "r²SCAN by independent particles, moved to HSE06's gap, without excitons, local fields, phonons or spin–orbit coupling", "program": "dft", "known_error": "In our tests on 54 crystals with direct gaps over 1.2 eV, it missed the refractive index measured below the gap by 3% on average, while Abbe numbers were about a quarter too high, and absorption near the edge was often only half the measured."}, "notes": ["If p, d or f levels of Sb form a band edge, spin–orbit coupling mixes them, which can shrink the spread between polarisations.", "The onsets share the error of HSE06's gap. In our tests on 150 semiconductors to which it gave 1 to 4 eV, HSE06 missed the measured gap by 0.3 eV on average, and was up to about 1 eV too narrow in ionic ones.", "Coordinates of k are in the reciprocal axes of the conventional cell.", "The remaining notes are on the crystal's structure and ground state.", "The gap in r²SCAN is typically 20 to 30% too narrow, by our tests.", "With spin–orbit coupling a gap in r²SCAN is usually too narrow, so it needn't be nearer the real one than the gap without."], "caution": "Some of these results are doubtful; see the notes after them.", "values": {"refractive_index_at_long_wavelengths": 2.63, "electronic_permittivity": 6.9, "refractive_index_at_589_nm": 3.11, "refractive_index_at_589_nm_by_polarisation": {"across c": 3.21, "along c": 2.89}, "birefringence_at_long_wavelengths": 0.049, "birefringence_at_589_nm": 0.327, "abbe_number": null, "onset_of_direct_absorption_at_1_per_μm_eV": 2.05, "onset_above_band_gap_eV": 0.18, "onset_of_direct_absorption_at_10_per_μm_eV": 2.76, "direct_absorption_at_589_nm_per_μm": 3.4, "efficiency_of_an_ideal_solar_cell_0.5_μm_thick_by_direct_absorption_percent": 19.2}, "structure": {"cell": {"a": 4.565, "c": 16.026}, "sites": [["Ca", "2a", 0, 0, 0], ["Ca", "2a", 0, 0, 0.3506], ["Ca", "4b", 0, 0.5, 0.1572], ["Sb", "2a", 0, 0, 0.8033], ["P", "2a", 0, 0, 0.5309], ["O", "2a", 0, 0, 0.1444]], "relaxed_in": "r²SCAN", "starting_structure": "a calculated one from the Open Quantum Materials Database"}, "ground_state": {"method": "r²SCAN", "program": "dft", "energy_above_hull_meV_per_atom": 5, "magnetic_order": "none"}, "notes_on_the_results": {"notes": ["Every transition is moved up by 0.36 eV, which makes the least direct gap 2.04 eV, as in HSE06. The band gap in HSE06 is 1.86 eV, and without phonons nothing is absorbed between the two.", "The transition across r²SCAN's least direct gap, at the zone-boundary point k = (0, 0, 1), is allowed: its Kane energy 2|p|²/m is 4.27 eV, as a mean over polarisations (6.4 across c and 0.00 along c). That is summed over the 2 transitions within about 0.03 eV of the lowest.", "Some polarisation reaches 1 per μm at 2.04 eV, and at 2.67 eV all of them do, a spread of 0.62 eV. By axis, it is first reached at 2.04 eV across c and 2.67 eV along c.", "Up to 9 eV, the mean ε₂, smoothed, has a peak of 13 at 3.9 eV.", "Light of 589 nm lies above the direct gap, so the index there is the real part of a complex one, which we haven't tested and which can change fast with the wavelength. The mean index rises by 0.2511 from 656 to 486 nm, for an Abbe number of 8.4, which doesn't count, since the crystal absorbs at or near those wavelengths.", "Sunlight (AM1.5G) offers 17.9 mA/cm² above the band gap of 1.86 eV, of which a film 500 nm thick on a mirror, with no reflection at its front, absorbs 13.4 by direct transitions. With only the radiative loss of a perfect absorber with that gap, a film's efficiency would be 19.2%.", "Spin–orbit coupling, which is left out, narrows the least direct gap by 0.16 eV, and may move the onsets by as much. The absorption at 589 nm could then be much stronger."]}, "run_times": {"this_property": ["HSE06 single point with band energies (7 atoms, 75 k-points, bands at 2 k-points): 22 s on 16 vCPUs (AMD EPYC).", "r²SCAN single point with independent-particle optics, 2 runs (7 atoms, 100 k-points): 11 s (1 k-point for the optics, 33 empty bands) and 2.0 min (52 empty bands) on 4 vCPUs (AMD EPYC).", "Together these used 15 vCPU-minutes."]}}